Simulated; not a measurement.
{"title": "Infrared bands before and after a step. Si₂H₆(g) → Si₂H₅* + H*, at the two atoms of one dimer (bare Si and bare Ge) on otherwise H-covered Si(001)-2×1", "sort": "dissociative adsorption", "process": "epitaxy on Si from the vapour, or its doping, pretreatment or contamination", "equation": "Si₂H₆(g) → Si₂H₅* + H*", "surface": "H-covered Si(001)-2×1: rows of dimers, eight to a cell. Each dangling bond bears H, except at the reacting site. The site is the two atoms of one dimer (Si and Ge), which are bare. What it costs to uncover a site isn't counted. In the equation, * marks a group on the surface.", "molecules": ["disilane"], "series": [{"series": "dissociative adsorption, as the site's atoms change (reaction: Si₂H₆(g) → Si₂H₅* + H*; crystal: Si; face: (001)-2×1; cover of the other sites: H; site: the two atoms of one dimer)", "what_changes": "the site's atoms", "here": "at the two atoms of one dimer (bare Si and bare Ge)"}, {"series": "dissociative adsorption, as the reaction changes (crystal: Si; face: (001)-2×1; cover of the other sites: H; at the two atoms of one dimer (bare Si and bare Ge))", "what_changes": "the reaction", "here": "Si₂H₆(g) → Si₂H₅* + H*"}, {"series": "dissociative adsorption, as the cover of the other sites changes (reaction: Si₂H₆(g) → Si₂H₅* + H*; crystal: Si; face: (001)-2×1; at the two atoms of one dimer (bare Si and bare Ge))", "what_changes": "the cover of the other sites", "here": "H"}, {"series": "dissociative adsorption, as the face changes (reaction: Si₂H₆(g) → Si₂H₅* + H*; crystal: Si; cover of the other sites: H; site's atoms: Si and Ge)", "what_changes": "the face", "here": "(001)-2×1, at the two atoms of one dimer (bare Si and bare Ge)"}], "method": {"structures": "The slab has 7 atomic layers, and was built at the bulk's r²SCAN+rVV10 lattice constants. Its lowest two layers are held, as is the underside's ending of H. The top's reconstruction and cover were chosen, and weren't tested against others. A learned potential (or in a few steps a rule) proposed the step's product, and r²SCAN+rVV10 in our DFT code relaxed it and the surface before the step. Lower forms may exist. The periodic cell is 15.37 by 15.37 Å at 90°, with about 10 Å of vacuum along z. For this record each method relaxed all but the 64 held atoms again, in that same cell, by our quasi-Newton optimiser on VASP's forces, to 0.015 eV/Å unless a doubt says otherwise.", "dft": "Plane-wave PAW DFT in VASP 6.6.1, with a cutoff of 520 eV, the single k-point (0.25, 0.25), Gaussian smearing of 0.02 eV, a dipole correction, and no spin unless a note says so. A value is r²SCAN+rVV10's unless it names another method.", "vibrations": "Each method's force constants are from central differences of its forces, at ±0.03 Å, or ±0.015 Å for an H on C, N, O, F or another H. Only the atoms whose positions are listed move: the added and the reacting groups, some other groups whose bond to H the step stretches, shortens or turns, and some of the atoms that hold them. The others are held in place, and atoms that a translation of the slab relates share their constants.", "bands": "A band gathers nearby modes with one assignment, and gives their summed intensity and their mean wavenumber, weighted by the intensities of r²SCAN+rVV10's modes. Another method's modes, and those with every moving H replaced by D, are matched by overlap, and left out where that is poor. Modes under 300 cm⁻¹ aren't given, nor the slab's own, nor most that are dark because like groups move out of phase. A band's coupling is the kinetic energy that the held neighbours would have as free masses, as a share of its own. It's stated from 4%, where the band is less sure, and the band is left out from 8%, or from 30% for a ligand's own motion. Some that are given still lie among the slab's own phonons, and would mix with them.", "assignments": "Our code makes the assignments, by each bond's share of the potential energy and the bends' kinetic energies. Shares are rough for bends, and for bonds in a ring or a bridge, so a name with a share under half is unsure too. “On” lists a group's bonded neighbours, and a dash says nothing of a bond's order. Symmetric and antisymmetric compare a bridge's bonds to like atoms, and otherwise the like bonds of the atom that is named first. A force constant is the Cartesian one between the bond's two atoms, along the bond, and not a valence one.", "intensities": "An intensity is the usual double-harmonic one, per mole of cells, for only the named directions of the field. The normal one is from the slope of the whole cell's dipole, so it includes the slab's screening, and is that for a field in the vacuum. That slope is found from the forces in fields of ±0.1 V/Å. The in-plane one sums both directions, from PBEsol's Born charges by perturbation theory, with no dipole correction. These are rough on so few k-points, and what their sum misses zero by is taken off the slab's own heavy atoms. ", "anharmonicity": "“With anharmonicity” is an estimate for stretches of H, which takes each bond as a Morse oscillator whose exponent is from DFT's forces at ±0.06 Å, with one exponent for all of a carbon's H. It's rough for hydrogen-bonded groups."}, "known_errors": ["Against 31 measured bands of groups on semiconductors, r²SCAN+rVV10's wavenumbers (with anharmonicity for stretches of H, and otherwise harmonic) are a median 0.6% off, or 12 cm⁻¹, with 12 too high. 30 are within 6%, and the worst is 7% off. Of 23 differences of 20 cm⁻¹ or more between like bands, 23 have the right sign, and their median error is 30%. That passed our marks, which were a median of 2.5%, nine in ten within 6%, four signs in five, and differences to 50%.", "Intensities weren't checked on surfaces. In 21 measured bands of 8 small gases, r²SCAN+rVV10's are a median 18% off, and lie between 0.7 and 1.6 times the measured ones, which are themselves unsure by 10 to 20%.", "On 10 structures, letting one more shell of atoms move moved the bands above 1200 cm⁻¹ by a median of under 0.1% (at most 0.9%), and moved or split the lower ones by a median 0.7% (at most 7.4%). The former's intensities of over 10 km/mol changed by a median of under 1% (at most 87%).", "On 10 structures, a cutoff of 800 eV with finer grids (or on a metal a finer k-mesh and semicore shells) moved the bands above 1200 cm⁻¹ by a median 0.4% (at most 0.9%), and moved or split the lower ones by a median 0.2% (at most 2.1%). The former's intensities of over 10 km/mol changed by a median 3% (at most 25%).", "Wavenumbers are unscaled, and are for this one structure at rest, with its periodic images moving in phase. Overtones, Fermi resonances, line widths, temperature, other conformers and sites, and coupling to groups that are held are all left out."], "after_the_step": {"moving_atoms": "GeSi₃H₆", "modes_given": "18 of 30", "bands": [{"assignment": "antisymmetric Si–H stretch of SiH₃ on Si", "at": "Si159", "modes": 2, "harmonic_per_cm": {"r²SCAN+rVV10": 2216, "rev-vdW-DF2": 2148, "PBEsol": 2147}, "range_per_cm": [2210, 2220], "by_field_per_cm": {"normal": 2212, "in_plane": 2219}, "with_anharmonicity_per_cm": 2139, "harmonic_with_D_per_cm": 1601, "bond_Å": {"r²SCAN+rVV10": 1.485, "rev-vdW-DF2": 1.496, "PBEsol": 1.5}, "force_constant_eV_per_Å2": 16.6}, {"assignment": "symmetric Si–H stretch of SiH₃ on Si", "at": "Si159", "modes": 1, "harmonic_per_cm": {"r²SCAN+rVV10": 2199, "rev-vdW-DF2": 2128, "PBEsol": 2117}, "with_anharmonicity_per_cm": 2122, "harmonic_with_D_per_cm": 1566, "normal_intensity_km_per_mol": {"r²SCAN+rVV10": 0.1, "rev-vdW-DF2": 0.2, "PBEsol": 1.2}, "bond_Å": {"r²SCAN+rVV10": 1.486, "rev-vdW-DF2": 1.497, "PBEsol": 1.501}, "force_constant_eV_per_Å2": 16.5}, {"assignment": "antisymmetric Si–H stretch of SiH₂ on Ge and Si", "at": "Si160", "modes": 1, "harmonic_per_cm": {"r²SCAN+rVV10": 2193, "rev-vdW-DF2": 2124, "PBEsol": 2132}, "with_anharmonicity_per_cm": 2114, "harmonic_with_D_per_cm": 1583, "bond_Å": {"r²SCAN+rVV10": 1.488, "rev-vdW-DF2": 1.499, "PBEsol": 1.501}, "force_constant_eV_per_Å2": 16.5}, {"assignment": "symmetric Si–H stretch of SiH₂ on Ge and Si", "at": "Si160", "modes": 1, "harmonic_per_cm": {"r²SCAN+rVV10": 2175, "rev-vdW-DF2": 2104, "PBEsol": 2113}, "with_anharmonicity_per_cm": 2097, "harmonic_with_D_per_cm": 1557, "bond_Å": {"r²SCAN+rVV10": 1.489, "rev-vdW-DF2": 1.501, "PBEsol": 1.503}, "force_constant_eV_per_Å2": 16.3}, {"assignment": "Si–H stretch of SiH on Ge and two Si", "at": "Si11", "modes": 1, "harmonic_per_cm": {"r²SCAN+rVV10": 2156, "rev-vdW-DF2": 2078, "PBEsol": 2093}, "with_anharmonicity_per_cm": 2076, "harmonic_with_D_per_cm": 1551, "bond_Å": {"r²SCAN+rVV10": 1.493, "rev-vdW-DF2": 1.506, "PBEsol": 1.506}, "force_constant_eV_per_Å2": 16.1}, {"assignment": "antisymmetric deformation of SiH₃ on Si", "at": "Si159", "modes": 2, "harmonic_per_cm": {"r²SCAN+rVV10": 936, "rev-vdW-DF2": 905, "PBEsol": 881}, "range_per_cm": [934, 941], "by_field_per_cm": {"normal": 940, "in_plane": 934}, "harmonic_with_D_per_cm": 673}, {"assignment": "scissor of SiH₂ on Ge and Si", "at": "Si160", "share_percent": 79, "modes": 1, "harmonic_per_cm": {"r²SCAN+rVV10": 918, "rev-vdW-DF2": 887, "PBEsol": 868}, "harmonic_with_D_per_cm": 664}, {"assignment": "umbrella of SiH₃ on Si", "at": "Si159", "modes": 1, "harmonic_per_cm": {"r²SCAN+rVV10": 865, "rev-vdW-DF2": 838, "PBEsol": 812}, "harmonic_with_D_per_cm": 640}, {"assignment": "wag of SiH₂ on Ge and Si", "at": "Si160", "share_percent": 68, "modes": 1, "harmonic_per_cm": {"r²SCAN+rVV10": 691, "rev-vdW-DF2": 668, "PBEsol": 647}, "harmonic_with_D_per_cm": 524}, {"assignment": "twist of SiH₂ on Ge and Si", "at": "Si160", "share_percent": 53, "mixed_with": "rock of SiH₃ on Si (25%); wag of SiH₂ on Ge and Si (17%)", "modes": 1, "harmonic_per_cm": {"r²SCAN+rVV10": 664, "rev-vdW-DF2": 639, "PBEsol": 629}, "harmonic_with_D_per_cm": 488}, {"assignment": "bend of SiH on Ge and two Si", "at": "Si11", "modes": 2, "harmonic_per_cm": {"r²SCAN+rVV10": 620, "rev-vdW-DF2": 593, "PBEsol": 586}, "range_per_cm": [613, 624], "harmonic_with_D_per_cm": 460, "normal_intensity_km_per_mol": {"r²SCAN+rVV10": 0.9, "rev-vdW-DF2": 0.7, "PBEsol": 0.7}}, {"assignment": "rock of SiH₃ on Si", "at": "Si159", "share_percent": 65, "modes": 2, "harmonic_per_cm": {"r²SCAN+rVV10": 506, "rev-vdW-DF2": 488, "PBEsol": 476}, "range_per_cm": [503, 515], "by_field_per_cm": {"normal": 512, "in_plane": 505}, "harmonic_with_D_per_cm": 381}, {"assignment": "Si–Si stretch of SiH₃ on Si", "at": "Si159", "modes": 1, "harmonic_per_cm": {"r²SCAN+rVV10": 441, "rev-vdW-DF2": 427, "PBEsol": 431}, "normal_intensity_km_per_mol": {"r²SCAN+rVV10": 0.7, "rev-vdW-DF2": 0.7, "PBEsol": 1.0}, "in_plane_intensity_km_per_mol": {"PBEsol": 1.6}, "bond_Å": {"r²SCAN+rVV10": 2.337, "rev-vdW-DF2": 2.347, "PBEsol": 2.338}, "force_constant_eV_per_Å2": 9.6}, {"assignment": "rock of SiH₂ on Ge and Si", "at": "Si160", "share_percent": 39, "mixed_with": "rock of SiH₃ on Si (23%); motion of the slab's own bonds (19%)", "coupling_percent": 4, "modes": 1, "harmonic_per_cm": {"r²SCAN+rVV10": 337, "rev-vdW-DF2": 324, "PBEsol": 317}, "harmonic_with_D_per_cm": 245}], "strongest_left_out_for_their_coupling": ["Ge–Si stretch of SiH₂ on Ge and Si"], "agreement": "rev-vdW-DF2's wavenumbers lie a mean 3.4% below r²SCAN+rVV10's, and it agrees on the order of 19 of 19 pairs of bands 20 to 200 cm⁻¹ apart. PBEsol's wavenumbers lie a mean 4.6% below r²SCAN+rVV10's, and it agrees on the order of 19 of 19 pairs of bands 20 to 200 cm⁻¹ apart.", "positions_Å": "Si11 8.38 7.69 13.74; Ge12 10.83 7.70 13.79; Si159 13.13 6.03 16.48; Si160 11.86 7.92 15.94; H161 7.84 7.69 15.13; H162 10.84 8.19 16.98; H163 12.76 9.10 15.86; H164 12.30 5.02 17.17; H165 13.66 5.44 15.22; H166 14.28 6.39 17.35"}, "difference_spectrum": {"about": "r²SCAN+rVV10's harmonic spectrum of the moving groups alone, after the step less before, for a field along the normal, with Gaussian lines 20 cm⁻¹ wide at half height. These are its largest peaks above 1010 cm⁻¹ that come from the bands given, each as the km/mol of one line of the same height. A band that only shifts makes a loss beside a gain, though one of the two can be too low or too weak to be listed. Gases aren't included. Nor are any groups that were held, whose intensities can change by as much or more, as an adsorbate screens or turns them.", "peaks": [{"per_cm": 2211, "mostly": "antisymmetric Si–H stretch of SiH₃ on Si"}, {"per_cm": 2157, "mostly": "Si–H stretch of SiH on Ge and two Si"}]}, "notes": ["No bands were calculated before the step, where the reacting site has only bare atoms."], "run_times": ["r²SCAN+rVV10 relaxation in VASP, after a rough warm-up in PBEsol (166 atoms): 1,149 s on 32 vCPUs (Intel Xeon).", "r²SCAN+rVV10 force constants and dipole derivatives by finite differences in VASP, after a rough warm-up in PBEsol, 3 runs (166 atoms): 7,216 to 12,597 s each on 32 vCPUs (AMD EPYC).", "r²SCAN+rVV10 forces in two fields along the normal in VASP, after a rough warm-up in PBEsol (166 atoms): 1,401 s on 32 vCPUs (AMD EPYC).", "rev-vdW-DF2 relaxation in VASP, after a rough warm-up in PBEsol (166 atoms): 1,591 s on 16 vCPUs (AMD EPYC).", "rev-vdW-DF2 force constants and dipole derivatives by finite differences in VASP, after a rough warm-up in PBEsol, 2 runs (166 atoms): 6,912 to 19,244 s each on 16 vCPUs (AMD EPYC).", "rev-vdW-DF2 forces in two fields along the normal in VASP, after a rough warm-up in PBEsol (166 atoms): 1,265 s on 16 vCPUs (AMD EPYC).", "PBEsol relaxation in VASP, after a rough warm-up in PBEsol (166 atoms): 965 s on 16 vCPUs (AMD EPYC).", "PBEsol force constants and dipole derivatives by finite differences in VASP, after a rough warm-up in PBEsol, 2 runs (166 atoms): 2,877 to 9,007 s each on 16 vCPUs (AMD EPYC).", "PBEsol Born charges by perturbation theory in VASP, after a rough warm-up in PBEsol (166 atoms): 2,770 s on 16 vCPUs (AMD EPYC).", "PBEsol forces in two fields along the normal in VASP, after a rough warm-up in PBEsol (166 atoms): 821 s on 16 vCPUs (AMD EPYC)."]}